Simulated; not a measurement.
{"step": "SiBrCH3* → CH3* + SiBr*", "face": "NbSi₂(10-12)", "about": "Part of a network of reactions for the thermal atomic layer deposition of NbSi2 on itself. The slab was cut from the crystal at rev-vdW-DF2's lattice (a = 4.810, c = 6.607 Å), and is 7.6 Å thick, with its lowest 52% of atoms held and Si outermost. In rev-vdW-DF2 it had the lowest surface energy, by only 1 to 3%, of 24 endings of 6 low-index faces that aren't polar, each in its smallest cell, at chemical potentials midway between those of the film's equilibria with its two neighbouring solids. In rev-vdW-DF2's tests of this slab with Cl, CO and an adatom, a finer k-mesh than the energies' moved an energy of adsorption by up to 0.006 eV (0.5%), a wider cell (where the site was the same) by 0.01 eV (1.0%), and more held layers by 0.03 eV (2.5%), where the percentages are of those energies' mean size.", "method": "Plane-wave PAW DFT in our DFT code. rev-vdW-DF2 made the structures and vibrations, from starts that learned potentials proposed, and r²SCAN+rVV10, optB88-vdW and RPBE are single points on those structures. optB88-vdW is close kin to rev-vdW-DF2, so their agreement shows little, and RPBE has no dispersion, so it binds large fragments too weakly. A star marks what is adsorbed. Each fragment is alone in its cell on a clean face, where a film that grows is crowded and rough. Energies are electronic, with no zero-point energy unless they say so. The slab is Nb27Si60, with its lowest 45 atoms held, in a cell of 1.53 nm² by 25 Å, with a dipole correction. Its k-mesh is 2×2 shifted for structures and 3×3 shifted for energies, which are extrapolated from a Gaussian smearing of 0.2 eV. Each energy had a search for lower electronic states. rev-vdW-DF2's also tested for a magnet, and the other methods have spin only where it found one. Wavenumbers are with the slab held still, so by the reduced mass the stretch of a bond to one of its atoms is too low, by up to about half where that atom is much the lighter. Reactants and products are each at their lowest found, and apart, from runs that aren't among those timed here. Atoms count as bonded within 1.22 times the sum of their covalent radii plus 0.1 Å, and hollows of different stacking aren't told apart.", "search": "The learned potential PET-MAD began 18 scans and 40 guesses with the bonds half made, and refined the lowest, which it also tried at 24 other places. Another learned potential climbed from 32 copies of the lowest tops. DFT tried 2 of the lowest paths, and a lower one may exist. Moves between sites and conformers are taken to be faster than the step. One calculator jumped between all these structures, which is the likely cause of any warning on its trajectory's energy.", "known_errors": ["Against 15 barriers of small molecules on Ru, Rh, Ir and NiAl, derived from measurements (three are those of functionals that match molecular beams, one of them RPBE), the mean absolute error was 0.41 eV (46% of the mean size) in rev-vdW-DF2, 0.50 (55%) in r²SCAN+rVV10, 0.35 (39%) in optB88-vdW and 0.16 (18%) in RPBE. On average rev-vdW-DF2 put the 7 from the gas 0.56 eV (77%) too low, the 5 splittings on the surface 0.29 eV (31%) too low and the 3 recombinations 0.28 eV (22%) too high. In rev-vdW-DF2, 29 differences between them of over 0.2 eV (0.87 on average) were 58% off, and 86% had the right sign. So rev-vdW-DF2 missed our pass mark (0.2 eV and 25%, with differences under 50% off and 85% right in sign). RPBE met it. Trends between faces are barely tested. No measured case had a halogen, a precursor or a large ligand, or was on Mo or a silicide.", "A random 162 steps were searched again on PET-MAD alone, about three times as hard and from another seed. In rev-vdW-DF2 its top was over 0.1 eV lower (about 14% of a typical barrier) in 24, and that much higher in 11. Only 10 of the lower ones were converged saddles that lead to the products, and those were at most 0.5 eV lower.", "As a test of the program alone, VASP made r²SCAN+rVV10 single points on the same structures for 1099 steps of smaller fragments without spin. Its barriers differed from our DFT code's by a mean 0.004 eV (0.6% of their mean size), and by at most 0.03."], "outcome": "The top is a saddle that was converged on DFT's forces, with a negative curvature along its mode. DFT relaxations from its two sides gave the structures before and after it. Those could stop at 0.05 eV/Å, so either may be a shelf and no true minimum.", "top_above_the_reactants_eV": {"r²SCAN+rVV10": 1.16, "optB88-vdW": 1.21, "RPBE": 1.13}, "reaction_energy_eV": {"rev-vdW-DF2": -0.56, "r²SCAN+rVV10": -0.59, "optB88-vdW": -0.45, "RPBE": -0.43, "range": "0.16 eV, 32% of their mean size (0.14 eV without RPBE)", "signs": "agree"}, "rates": {"about": "By transition-state theory, at kT/h over the highest in free energy of the top and the two sides, with no tunnelling, diffusion or count of equivalent paths. Where two fragments meet, a constant is per site, and is to be multiplied by both coverages. The adsorbate's atoms vibrate harmonically on a rigid slab, with imaginary modes and those under 50 cm⁻¹ raised to that, which understates the entropy of what is loosely bound.", "°C": [200, 300, 400], "forward": {"rev-vdW-DF2_zero_point_change_to_the_top_eV": -0.04, "rev-vdW-DF2_prefactor_over_the_top_at_300_°C_per_s": "2.1e+12", "log10_rate_constant_per_s": {"rev-vdW-DF2": [1.0, 3.0, 4.4], "r²SCAN+rVV10": [0.4, 2.5, 4.0], "optB88-vdW": [-0.1, 2.1, 3.6], "RPBE": [0.7, 2.7, 4.2], "range_without_RPBE": [0.9, 0.8]}}, "backward": {"rev-vdW-DF2_zero_point_change_to_the_top_eV": -0.03, "rev-vdW-DF2_prefactor_over_the_top_at_300_°C_per_s": "1.1e+13", "log10_rate_constant_per_s": {"rev-vdW-DF2": [-4.4, -1.4, 0.8], "r²SCAN+rVV10": [-5.4, -2.1, 0.2], "optB88-vdW": [-4.4, -1.3, 0.9], "RPBE": [-3.4, -0.5, 1.6], "range": [2.0, 1.6, 1.4], "range_without_RPBE": [1.0, 0.8, 0.7]}}}, "in_rev-vdW-DF2": {"apart": {"SiBrCH3*": "Si to 1 Nb and 2 Si; Br to 1 Nb", "CH3*": "C to 1 Nb and 1 Si; H to 1 Nb", "SiBr*": "Si to 2 Nb and 2 Si"}, "along_the_path": {"before": {"eV_against_the_top_on_the_structures_mesh": -1.07, "parting_C1–Si5_Å": 1.88, "bonded": "Si to 2 Si; Br to 1 Nb"}, "top": {"eV_against_the_top_on_the_structures_mesh": 0.0, "parting_C1–Si5_Å": 2.23, "bonded": "C to 1 Si; Si to 1 Nb and 3 Si"}, "after": {"eV_against_the_top_on_the_structures_mesh": -1.01, "parting_C1–Si5_Å": 3.54, "bonded": "C to 1 Si; Si to 2 Nb and 4 Si"}}, "at_the_top": {"bonds_to_the_slab_Å": {"C1–Si(s)": [2.21], "Si5–Si(s)": [2.39, 2.49, 2.69], "Si5–Nb(s)": [2.72]}, "own_bonds_Å": {"C1–Si5": 2.23, "Si5–Br6": 2.29}, "bader_charge_e": -0.38, "bader_charges_e": {"C1": -0.65, "H2": 0.05, "H3": 0.04, "H4": 0.06, "Si5": 0.73, "Br6": -0.61}, "work_function_eV": {"clean": 4.98, "with_it": 4.8}, "d_band_centre_of_the_bonded_atoms_when_clean_eV": 0.64, "largest_move_of_a_slab_atom_Å": 0.47, "wavenumbers_cm-1": "246i 38 59 106 121 161 215 245 352 411 603 706 1181 1362 1371 2916 2969 3036", "structure_Å": "C1 0.00 0.00 1.97; H2 0.13 -1.08 1.79; H3 -0.76 0.15 2.75; H4 0.99 0.32 2.35; Si5 -0.02 1.92 0.85; Br6 0.35 3.10 2.77; Si(s) -0.96 -0.10 -0.02; Si(s) 0.16 3.21 -1.51; Nb(s) -2.24 2.13 -0.70; Si(s) 1.98 1.56 -0.60"}}, "run_times": ["a search for a fragment's poses with the learned potential PET-MAD (93 atoms): 405 s on 16 vCPUs (AMD EPYC).", "a search for a step's saddles with the learned potential PET-MAD (93 atoms): 1,739 s on 16 vCPUs (AMD EPYC).", "rev-vdW-DF2 search for a saddle and its ends in our DFT code, with the learned potential PET-MAD choosing the steps, 2 runs (93 atoms): 612 to 709 s each on 16 vCPUs (AMD EPYC).", "rev-vdW-DF2 relaxation of a slab in our DFT code (87 atoms): 33 s on 16 vCPUs (AMD EPYC).", "rev-vdW-DF2 single point on a slab in our DFT code, with a search for lower electronic states, 3 runs (87 to 93 atoms): 16 to 584 s each on 16 vCPUs (AMD EPYC, Intel Xeon).", "r²SCAN+rVV10 single point on a slab in our DFT code, with a search for lower electronic states, 2 runs (87 to 93 atoms): 89 to 169 s each on 16 vCPUs (AMD EPYC).", "optB88-vdW single point on a slab in our DFT code, with a search for lower electronic states, 2 runs (87 to 93 atoms): 47 to 48 s each on 16 vCPUs (AMD EPYC).", "RPBE single point on a slab in our DFT code, with a search for lower electronic states, 2 runs (87 to 93 atoms): 24 to 36 s each on 16 vCPUs (AMD EPYC).", "searches for saddles and their ends with a learned potential, and not DFT (93 atoms): 20 s on one shared H100.", "rev-vdW-DF2 force constants of an adsorbate by finite differences in our DFT code (93 atoms): 512 s on 16 vCPUs (AMD EPYC)."]}